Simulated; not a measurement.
{"formula": "Ra2Ru7O18", "space_group": "P-1", "property": "relaxed structure and formation energy", "method": {"name": "r²SCAN", "program": "dft", "known_error": "On oxides and halides in our tests, it missed measured formation enthalpies by 0.07 eV per atom and volumes by 1% on average."}, "notes": ["A learned potential took the relaxation's first steps, and DFT finished it. No distortion of lower symmetry was looked for, except any that an order of spins or orbitals brings, so the crystal may be unstable against one.", "The values with spin–orbit coupling rest on a further run, with no atom moved and the spins started along c. All the others leave it out.", "The hull is built from a list of measured and predicted phases of these elements, in the same method. Most of those were relaxed by a learned potential and then loosely by DFT, which in a few left the potential's cell as it was.", "In our tests the cohesive energies of 22 transition metals missed by 0.4 eV per atom on average, and a compound carries its elements' errors in proportion.", "A label such as Ru1 counts that element's sites, in the structure's order.", "The formation energy is relative to bcc Ra, hcp Ru and O₂ molecules.", "Our list of phases has no other structure of this formula, so none was compared.", "Nearly all the compounds of Ra from which the hull is built are copies of like elements' compounds, so a missing competing phase is likelier than usual.", "Radium has no stable isotope, so this crystal is radioactive.", "Its gap is called direct or indirect in the zone of the magnetic cell, which is twice as large as the crystal's primitive cell and folds its bands.", "The magnetic orders were compared without spin–orbit coupling, which is strong on Ru, and can change which is lowest.", "r²SCAN can choose the wrong magnetic order, or give one to a crystal that really has none."], "caution": "Some of these results are doubtful; see the notes after them.", "values": {"formation_energy_eV_per_atom": -1.491, "energy_above_hull_meV_per_atom": 0, "cohesive_energy_eV_per_atom": 5.13, "band_gap_eV": 0.2, "gap_is_direct": false, "least_direct_gap_eV": 0.24, "density_g_per_cm3": 7.21, "volume_Å3_per_atom": 12.35, "magnetic_order": "antiferromagnetic", "kind_of_order_is_decided_in_this_method": true, "net_moment_μB_per_formula_unit": 0.0, "formation_energy_with_spin_orbit_eV_per_atom": -1.492, "band_gap_with_spin_orbit_eV": 0.2, "dimensions_of_bonding": 3, "is_polar": false, "nearest_neighbours_Å": {"Ru–O": 1.86, "Ra–O": 2.77}, "neighbours": {"Ra": "12 O at 2.77 to 3.13 Å [RaO₁₂ anticuboctahedron]", "Ru1 and Ru2": "6 O at 1.86 to 2.06 Å [RuO₆ octahedron, uneven bonds, angles 79 to 101°]", "Ru3 and Ru4": "6 O at 1.86 to 2.11 Å [RuO₆ octahedron, uneven bonds, angles 76 to 102°]", "O1 and O9": "2 Ru at 1.86 to 1.92 Å (133 to 142° apart) and 1 Ra at 2.90 to 3.13 Å", "O2 and O3": "2 Ru at 1.89 to 1.97 Å (130 to 137° apart) and 2 Ra at 2.92 to 3.06 Å", "O4": "3 Ru (1 at 1.95, 1 at 2.01 and 1 at 2.11 Å)", "O5 and O8": "2 Ru at 1.91 to 1.98 Å (103 to 106° apart) and 2 Ra at 2.77 to 2.98 Å", "O6 and O7": "3 Ru at 1.98 to 2.07 Å and 1 Ra at 2.99 to 3.06 Å"}, "shortest_distances_of_other_pairs_Å": {"Ru–Ru": 3.05, "Ra–Ru": 3.55}, "lowest_mixture_of_other_formulas": [{"formula": "RaRu2O6", "space_group": "P-31m", "share_of_atoms": 0.667, "formation_energy_eV_per_atom": -1.636, "structure_is_by_analogy": true}, {"formula": "RuO2", "space_group": "P4_2/mnm", "share_of_atoms": 0.333, "formation_energy_eV_per_atom": -1.193, "structure_is_from": "the Materials Project"}], "energy_above_that_mixture_meV_per_atom": -3}, "structure": {"cell": {"a": 6.839, "b": 7.191, "c": 7.563, "alpha": 93.68, "beta": 93.87, "gamma": 115.42}, "sites": [["Ra", "2i", 0.3184, 0.6899, 0.1283], ["Ru", "1a", 0, 0, 0], ["Ru", "2i", 0.1764, 0.3825, 0.6977], ["Ru", "2i", 0.1939, 0.8741, 0.6806], ["Ru", "2i", 0.3927, 0.2772, 0.3827], ["O", "2i", 0.0839, 0.7685, 0.4462], ["O", "2i", 0.0865, 0.265, 0.9112], ["O", "2i", 0.0996, 0.5992, 0.7655], ["O", "2i", 0.1038, 0.1327, 0.2513], ["O", "2i", 0.2668, 0.9907, 0.9235], ["O", "2i", 0.2867, 0.1714, 0.6093], ["O", "2i", 0.3187, 0.511, 0.4854], ["O", "2i", 0.476, 0.5607, 0.8066], ["O", "2i", 0.4867, 0.9088, 0.6637]], "relaxed_in": "r²SCAN", "before_relaxation": {"source": "a guess, made by putting other elements into another crystal's structure, with its cell estimated from like compounds, by learned potentials and a fit to DFT's volumes", "space_group": "P-1", "cell": {"a": 6.782, "b": 7.165, "c": 7.566, "alpha": 93.43, "beta": 94.43, "gamma": 115.66}, "sites": [["Ra", "2i", 0.3174, 0.6846, 0.1227], ["Ru", "1a", 0, 0, 0], ["Ru", "2i", 0.1718, 0.3781, 0.6965], ["Ru", "2i", 0.1948, 0.8735, 0.6846], ["Ru", "2i", 0.3904, 0.2767, 0.3861], ["O", "2i", 0.0792, 0.7636, 0.4531], ["O", "2i", 0.0827, 0.2684, 0.9161], ["O", "2i", 0.094, 0.5994, 0.7745], ["O", "2i", 0.1026, 0.1325, 0.2497], ["O", "2i", 0.2735, 0.9988, 0.9303], ["O", "2i", 0.2822, 0.1655, 0.6115], ["O", "2i", 0.324, 0.5111, 0.4834], ["O", "2i", 0.4706, 0.5554, 0.8037], ["O", "2i", 0.4832, 0.9043, 0.662]]}}, "notes_on_the_results": {"notes": ["Through its 12 O, Ra shares faces with 1 Ra and 3 Ru, edges with 2 Ra and 5 Ru, and corners with 7 Ru. Through its 6 O, each Ru shares faces with 0 to 2 Ra, edges with 1 to 2 Ra and 1 to 3 Ru, and corners with 1 to 4 Ra and 4 to 6 Ru (Ru–O–Ru 127 to 142°).", "The relaxed crystal is itself among the listed phases, one built by analogy with a form of Ba₂Ru₇O₁₈.", "A non-collinear magnetic order, of which none was calculated, is likely to be lower.", "Spin–orbit coupling changes the gap by at most a third, and on average narrows the direct gaps by under a third of the least one, so the bands are taken not to be inverted by it. Its band edges weren't searched for again with spin–orbit coupling, so its gap with that may be too wide.", "Without a U, the gap in r²SCAN of a compound with moments on an open d shell can be several times too narrow."]}, "run_times": {"relaxation_and_ground_state": ["The learned potential PET-MAD, first guess at the structure, which DFT may not use (27 atoms): 11 s on 4 vCPUs (Intel Xeon).", "r²SCAN single point, 54 runs: from 21 s (27 atoms, 60 k-points, light settings) to 25 min (54 atoms, 30 k-points, spin-polarised, light settings) on 16 vCPUs, summing to 4.5 h.", "r²SCAN single point, 6 runs (54 atoms, spin-polarised, light settings): from 6.2 min (30 k-points) to 11 min (32 k-points) on 32 vCPUs (Intel Xeon), summing to 48 min.", "r²SCAN relaxation, 7 runs (spin-polarised): from 17 min (54 atoms, 36 k-points, 7 steps) to 46 min (27 atoms, 120 k-points, 8 steps) on 16 vCPUs (Intel Xeon), summing to 3.1 h.", "r²SCAN relaxation (27 atoms, 120 k-points, spin-polarised, 7 steps): 36 min on 32 vCPUs (Intel Xeon).", "r²SCAN single point, with its SCF unconverged, 7 runs (54 atoms, spin-polarised, light settings): from 8.2 min (30 k-points) to 13 min (32 k-points) on 16 vCPUs (Intel Xeon), summing to 68 min.", "r²SCAN relaxation, with its SCF unconverged (27 atoms, 120 k-points, spin-polarised): 11 min on 16 vCPUs (Intel Xeon).", "r²SCAN single point with band energies, 4 runs (54 atoms, spin-polarised): from 3.9 min (24 k-points, bands at 16 k-points) to 10 min (72 k-points, bands at 130 k-points) on 16 vCPUs (Intel Xeon), summing to 31 min.", "r²SCAN+SOC single point with band energies (54 atoms, 24 k-points, bands at 16 k-points): 33 min on 16 vCPUs (Intel Xeon).", "Together these used 204 vCPU-hours."]}}